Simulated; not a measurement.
{"formula": "CrP2O6", "space_group": "C2/c", "property": "orbital make-up of the electronic states", "method": {"name": "r²SCAN+U (U = 1 eV on Cr), with Löwdin's projections of the states", "program": "our DFT code", "known_error": "In our tests on eleven compounds of Cr to Ni, VASP's U, which acts on other orbitals than our DFT code's, gave the d states 1 to 9 points more of the valence edge, in one made the lowest empty state another band's, and moved the d states' centre up by up to 0.4 eV and the anion's p down by up to 0.6 in the five where those were compared, while another choice of orbitals often changes a share by 10 to 60% of itself."}, "notes": ["Our DFT code projects the states on free atoms' orbitals, made orthogonal by Löwdin's method, and our own script averages over energy, so counts and shares are approximate.", "A shell's centre is the mean energy of the middle 80% of its filled states, over all its element's atoms, and its marks are the means around their 10% and 90% points. Its count includes its share of the bonds, so a formally empty shell has one too.", "Energies are from the valence-band top, and states are counted down to −12 eV. A shell may have gaps between its marks, so its centre is a mean and needn't be a level. Weight in a distant band can pull a mark far out, and the centre too.", "The U lowers the filled states of the shell that it acts on and raises the empty ones, so these figures depend on its size.", "The shares of the highest filled and the lowest empty state are means over any states that are degenerate with them. Those within 0.3 eV can differ, since a flatter band nearby can outweigh that state.", "The rest of the states lies in shells that aren't named, such as most elements' outer s, or in no orbital, as between the atoms. Most metals' empty p shells aren't projected on, so their neighbours' counts and shares take in part of that weight.", "The remaining notes are on the crystal's structure and ground state.", "In our tests on oxides, the gap in r²SCAN with a U missed measured ones by 0.5 eV on average, and was about as often too wide as too narrow.", "r²SCAN+U can choose the wrong magnetic order, or give one to a crystal that really has none."], "caution": "Some of these results are doubtful; see the notes after them.", "values": {"filled_shells": {"Cr 3d": {"electrons_per_atom": 4.3, "centre_eV": -2.14, "lower_mark_eV": -6.8, "upper_mark_eV": -0.2}, "P 3p": {"electrons_per_atom": 0.9, "centre_eV": -8.54, "lower_mark_eV": -11.2, "upper_mark_eV": -5.1}, "O 2p": {"electrons_per_atom": 4.7, "centre_eV": -6.44, "lower_mark_eV": -9.5, "upper_mark_eV": -4.3}}, "shares_within_0.3_eV_of_the_valence_band_top_percent": {"Cr 3d": 78, "O 2p": 14, "P 3p": 1, "the rest": 7}, "shares_within_0.3_eV_of_the_conduction_band_bottom_percent": {"Cr 3d": 77, "O 2p": 10, "P 3p": 2, "the rest": 10}, "shares_of_the_highest_filled_state_percent": {"Cr 3d": 76, "O 2p": 18, "P 3p": 1, "the rest": 5}, "shares_of_the_lowest_empty_state_percent": {"Cr 3d": 77, "O 2p": 8, "P 3p": 3, "the rest": 13}}, "structure": {"cell": {"a": 10.193, "b": 9.018, "c": 4.966, "beta": 109.51}, "sites": [["Cr", "4e", 0, 0.1118, 0.25], ["P", "8f", 0.2154, 0.4083, 0.2352], ["O", "8f", 0.1277, 0.0796, 0.658], ["O", "8f", 0.1509, 0.2598, 0.1846], ["O", "8f", 0.1558, 0.4958, 0.4508]], "relaxed_in": "r²SCAN+U (U = 1 eV on Cr)", "starting_structure": "a calculated one from the Materials Project"}, "ground_state": {"method": "r²SCAN+U", "program": "our DFT code", "energy_above_hull_meV_per_atom": 79, "magnetic_order": "antiferromagnetic"}, "notes_on_the_results": {"notes": ["What a shell has below the lowest energy that is counted, as in the 2s bands of N, O and F, is left out, so its count can be short. That limit may run through a band here, so the marks and centres of P 3p may depend on it.", "The remaining notes are on the crystal's structure and ground state.", "Another structure of this formula, one from the Materials Project in space group C2/c too but with its atoms arranged differently, lies 28 meV per atom below the crystal.", "The electrons with a U may settle in several states, and this is the lowest that a search found in this cell."]}, "run_times": {"this_property": ["Our DFT code, r²SCAN+U single point with density of states (18 atoms, 96 k-points, 972-point k-mesh for the density of states, spin-polarised): 2.1 min on 16 vCPUs (AMD EPYC)."]}}